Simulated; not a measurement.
{"material": "amorphous SiO₂/largely crystalline HfO₂ with an oxide layer of 50% Ge and 50% Y", "family": "dipole layers between amorphous silica and largely crystalline hafnia", "design": {"dopant": "Y", "codopant": "Ge", "share": 50}, "added_cations_1e14_per_cm2": {"Ge": 3.63, "Y": 3.63}, "method": "Learned potentials made this structure. NEP89 quenched the two films, and PET-MAD relaxed them, and then, with every mass set to 25 u, melted the middle of the stack at 5000 K, held it at 3200 K for 4.5 ps, cooled it to 1400 K in 9 ps and then to 100 K, and relaxed it. r²SCAN at 500 eV (PAW, Γ point, dipole correction) then relaxed it for up to 12 steps, towards 0.12 eV/Å. Atoms tagged 0 stayed where the potentials put them, and those tagged 2 moved as one body. The undoped stacks' and crystalline oxides' values were calculated beforehand in the DFT code, with the same PAW files. A threshold shift is the vacuum step of a blank, which is the same stack with a layer of HfO₂, less this stack's.", "check_against_measurements": "This method missed its check: for six elements, differences between mean shifts were 0.32 V off, where 0.25 was allowed and predicting no change gives 0.44. That supports a large change's direction, and not its size. The other quantities are unchecked. No measured shift was compared for Ge. Measured with Y alone, in other stacks: −0.14 V for 0.1 nm of its oxide, and −0.22 V for 0.7 nm (Zheng et al., IEEE Transactions on Electron Devices, 2022).", "limits": "There is no silicon channel, gate metal or fixed charge, and the layer was put at the interface by hand. The potentials have no explicit long-range electrostatics. PET-MAD's energies favour large dipoles more than r²SCAN's do, so it probably exaggerates differences between layers. The slab's free faces can set its gap. The melt's height is fixed by an assumed volume for each oxide, which the added thickness mostly repeats.", "note": "This is one small glass. Its step scatters from glass to glass by 0.6 to 1.2 V, depending on the layer, so only the mean of many is a prediction. A state's shares are as the DFT code divides it among the atoms, and another division would give other shares.", "zero_of_the_shifts": "The blank only adds HfO₂ to HfO₂, which should shift nothing, yet its vacuum step lies 0.26 ± 0.05 V from that of the stack with no layer, for an unknown cause. So the zero of these shifts is unsure by about that much, and those from the blank were mostly more negative than the measured ones. This layer's mean shift is negative from the blank and positive from the stack with no layer, so the calculation doesn't show which way it moves a threshold.", "threshold_shift_of_all_cells_V": {"mean": -0.162, "standard_error": 0.073, "cells": 127, "mean_from_the_stack_with_no_layer": 0.098}, "r2SCAN": {"vacuum_step_hafnia_less_silica_eV": -1.387, "slab_gap_eV": 4.296, "highest_filled_state_shares": {"O": 0.95, "Si": 0.01, "Hf": 0.03, "Y": 0.0, "Ge": 0.01}, "lowest_empty_state_shares": {"O": 0.62, "Si": 0.06, "Hf": 0.07, "Y": 0.04, "Ge": 0.21}, "threshold_shift_V": 0.018, "largest_force_left_eV_per_angstrom": 1.165, "dopants": {"Ge": {"effective_coordination_number": 4.14, "oxygen_bond_angstrom": 1.767, "share_of_its_oxygens_on_Si": 0.27, "share_of_its_oxygens_on_Hf": 0.47}, "Y": {"effective_coordination_number": 5.53, "oxygen_bond_angstrom": 2.258, "share_of_its_oxygens_on_Si": 0.24, "share_of_its_oxygens_on_Hf": 0.67}}, "Si_O_Si_bridges": 44, "oxygens_on_one_Si": 8, "O_O_bonds": 0}, "structure_from_the_learned_potentials": {"cell_angstrom": [10.5, 10.5, 29.0], "elements": "O O Si O O O O Si Si O O Si O O O Si O O Si Si Si O O Si O O O Si O O Si Si O O O O O Si Si O O O Si Si O O Si O O Si O O O O O O O O O Si O Si Si O O O O Si Si O O Si Hf O O O Hf Hf O O O Hf O Hf O Hf Hf O O Hf Hf O O O O Hf O O O O Hf Hf O Hf Hf O O O O O O O O O Hf Hf Hf Hf O O O O O Hf O O Hf O O O O Hf O O O Hf Hf O O O Hf O O O O O Y O O O O O Y Ge Ge O O O O Y O O Y O Ge Ge", "tags": "1000101110101100011011011111001100111011010100010001010111100101000010001122121211112122222221222112121221121122111212221221111111121222112212211111111111111111111111", "positions_angstrom": [[10.438, 3.644, 10.34], [0.514, 7.755, 7.949], [7.578, 5.099, 5.987], [5.448, 2.96, 7.341], [0.367, 2.36, 12.526], [6.96, 9.418, 5.77], [1.058, 9.676, 12.762], [9.336, 4.827, 10.624], [2.602, 0.571, 9.455], [1.35, 4.02, 5.403], [3.074, 0.06, 10.973], [0.034, 3.964, 6.387], [1.29, 1.46, 9.897], [9.418, 2.856, 14.75], [3.249, 5.728, 5.633], [6.077, 6.374, 8.241], [7.47, 6.648, 5.413], [9.783, 6.062, 9.625], [1.052, 2.666, 11.036], [3.808, 7.034, 6.397], [6.51, 3.264, 10.42], [7.777, 4.363, 10.541], [5.039, 7.69, 5.568], [0.404, 2.996, 14.039], [3.781, 2.283, 16.356], [7.774, 10.041, 10.388], [7.405, 2.083, 9.761], [5.625, 6.678, 11.226], [6.71, 7.757, 7.674], [0.316, 5.029, 7.579], [7.866, 0.666, 9.204], [2.424, 9.38, 11.927], [4.504, 6.445, 7.771], [2.979, 3.756, 7.474], [2.531, 3.162, 11.424], [3.68, 8.933, 12.904], [9.599, 5.4, 12.137], [4.164, 3.02, 8.298], [0.411, 5.843, 12.982], [8.888, 8.95, 12.479], [4.05, 3.232, 5.15], [1.961, 6.084, 9.406], [5.555, 2.891, 5.735], [10.236, 8.912, 13.434], [9.461, 0.794, 8.581], [3.743, 1.508, 8.707], [9.966, 0.881, 7.052], [6.488, 10.202, 12.78], [0.534, 10.145, 6.739], [2.902, 4.169, 5.883], [2.411, 9.718, 8.478], [6.232, 6.268, 9.806], [6.595, 4.036, 5.223], [5.912, 2.765, 11.823], [0.008, 2.388, 6.775], [5.739, 6.563, 15.026], [8.254, 9.085, 20.17], [4.039, 6.787, 10.974], [0.142, 7.314, 13.636], [0.559, 6.25, 8.59], [9.084, 4.483, 5.822], [7.454, 9.288, 11.796], [1.488, 8.949, 7.393], [5.072, 3.653, 9.587], [8.576, 0.774, 6.242], [6.12, 1.372, 5.56], [6.996, 5.216, 7.522], [7.029, 0.372, 6.496], [2.449, 6.688, 10.827], [2.605, 8.134, 6.507], [6.599, 0.377, 8.12], [6.583, 7.89, 6.05], [1.692, 2.112, 18.628], [5.735, 7.424, 17.945], [6.546, 5.55, 23.842], [1.627, 0.302, 22.036], [4.389, 3.904, 19.728], [2.738, 9.049, 22.318], [1.175, 2.012, 15.053], [9.404, 3.8, 21.837], [5.634, 0.169, 17.821], [7.011, 9.022, 18.535], [5.568, 9.094, 19.939], [7.1, 1.911, 18.368], [4.104, 2.052, 23.806], [1.795, 9.052, 18.352], [0.152, 0.298, 23.423], [4.157, 0.302, 21.842], [9.352, 2.051, 23.797], [2.741, 2.052, 22.326], [7.988, 5.549, 22.314], [9.351, 5.554, 23.793], [6.547, 9.045, 23.842], [0.274, 2.024, 20.058], [1.295, 2.05, 23.85], [5.402, 0.296, 23.427], [4.154, 3.799, 21.842], [8.205, 1.811, 20.133], [9.91, 9.694, 14.796], [6.873, 3.797, 22.035], [4.423, 7.276, 19.74], [5.401, 7.297, 23.42], [0.23, 5.548, 19.833], [5.402, 3.798, 23.428], [7.99, 2.049, 22.319], [3.057, 0.486, 18.243], [3.079, 5.584, 20.172], [1.624, 3.8, 22.036], [5.595, 5.549, 19.738], [3.162, 5.433, 16.345], [9.402, 7.298, 21.83], [6.874, 0.298, 22.032], [8.262, 5.666, 20.1], [0.547, 7.487, 18.034], [4.096, 0.333, 16.318], [0.149, 3.8, 23.425], [9.713, 7.325, 19.662], [2.738, 5.551, 22.32], [1.294, 5.552, 23.844], [9.406, 0.303, 21.835], [4.573, 4.053, 14.521], [4.152, 7.297, 21.836], [6.547, 2.046, 23.846], [4.383, 0.334, 19.752], [8.289, 0.169, 18.106], [0.51, 0.438, 17.942], [9.661, 0.282, 19.728], [3.009, 2.03, 20.25], [0.369, 3.586, 18.061], [3.018, 9.113, 20.11], [3.122, 7.402, 18.228], [0.149, 7.299, 23.417], [0.319, 9.132, 19.896], [1.621, 7.3, 22.025], [4.104, 9.047, 23.792], [7.988, 9.048, 22.312], [7.137, 5.626, 18.253], [4.232, 0.859, 14.148], [6.872, 7.299, 22.025], [1.296, 9.046, 23.842], [9.624, 3.846, 19.721], [9.353, 9.05, 23.787], [4.102, 5.552, 23.797], [7.912, 3.729, 18.63], [7.234, 4.104, 14.14], [5.519, 4.164, 17.503], [9.928, 0.917, 15.978], [5.237, 9.334, 15.316], [1.753, 5.911, 12.063], [2.788, 9.3, 16.444], [1.954, 8.221, 10.91], [5.76, 5.527, 12.343], [1.706, 5.554, 18.176], [4.147, 3.98, 16.353], [5.006, 9.859, 13.642], [6.483, 7.986, 11.639], [5.488, 2.12, 19.612], [8.246, 7.415, 18.213], [8.184, 5.147, 16.536], [4.089, 2.645, 12.782], [0.73, 4.617, 14.038], [7.732, 2.177, 16.428], [4.219, 7.458, 16.228], [3.002, 3.698, 18.318], [5.898, 5.197, 14.043], [8.098, 3.707, 15.591]]}, "structure_after_r2SCAN": {"cell_angstrom": [10.5, 10.5, 29.0], "elements": "O O Si O O O O Si Si O O Si O O O Si O O Si Si Si O O Si O O O Si O O Si Si O O O O O Si Si O O O Si Si O O Si O O Si O O O O O O O O O Si O Si Si O O O O Si Si O O Si Hf O O O Hf Hf O O O Hf O Hf O Hf Hf O O Hf Hf O O O O Hf O O O O Hf Hf O Hf Hf O O O O O O O O O Hf Hf Hf Hf O O O O O Hf O O Hf O O O O Hf O O O Hf Hf O O O Hf O O O O O Y O O O O O Y Ge Ge O O O O Y O O Y O Ge Ge", "tags": "1000101110101100011011011111001100111011010100010001010111100101000010001122121211112122222221222112121221121122111212221221111111121222112212211111111111111111111111", "positions_angstrom": [[10.4, 3.602, 10.419], [0.514, 7.755, 7.949], [7.578, 5.099, 5.987], [5.448, 2.96, 7.341], [0.837, 2.549, 12.655], [6.96, 9.418, 5.77], [1.016, 9.886, 12.734], [9.386, 4.868, 10.648], [2.611, 0.571, 9.448], [1.35, 4.02, 5.403], [3.128, 0.035, 10.921], [0.034, 3.964, 6.387], [1.305, 1.443, 9.962], [9.24, 3.248, 14.193], [3.249, 5.728, 5.633], [6.077, 6.374, 8.241], [7.47, 6.648, 5.413], [9.792, 6.063, 9.607], [1.172, 2.754, 11.0], [3.808, 7.034, 6.397], [6.604, 3.313, 10.374], [7.832, 4.435, 10.544], [5.039, 7.69, 5.568], [0.405, 3.29, 14.071], [3.382, 2.8, 15.506], [7.792, 10.077, 10.314], [7.472, 2.159, 9.657], [5.484, 6.884, 11.038], [6.71, 7.757, 7.674], [0.316, 5.029, 7.579], [7.878, 0.708, 9.159], [2.358, 9.491, 11.913], [4.504, 6.445, 7.771], [2.979, 3.756, 7.474], [2.632, 3.438, 10.981], [3.614, 9.039, 12.924], [9.784, 5.521, 12.099], [4.164, 3.02, 8.298], [0.553, 6.038, 12.956], [8.913, 8.934, 12.33], [4.05, 3.232, 5.15], [1.949, 6.136, 9.416], [5.555, 2.891, 5.735], [10.205, 9.059, 13.343], [9.461, 0.794, 8.581], [3.743, 1.508, 8.707], [9.966, 0.881, 7.052], [6.557, 10.3, 12.655], [0.534, 10.145, 6.739], [2.902, 4.169, 5.883], [2.411, 9.718, 8.478], [6.237, 6.26, 9.788], [6.595, 4.036, 5.223], [6.091, 2.824, 11.803], [0.008, 2.388, 6.775], [5.542, 7.242, 14.471], [7.758, 9.685, 19.438], [3.989, 7.263, 10.631], [0.247, 7.507, 13.601], [0.559, 6.25, 8.59], [9.084, 4.483, 5.822], [7.477, 9.324, 11.701], [1.488, 8.949, 7.393], [5.106, 3.65, 9.597], [8.576, 0.774, 6.242], [6.12, 1.372, 5.56], [6.996, 5.216, 7.522], [7.029, 0.372, 6.496], [2.431, 6.885, 10.759], [2.605, 8.134, 6.507], [6.599, 0.377, 8.12], [6.583, 7.89, 6.05], [1.168, 2.673, 17.69], [5.293, 7.924, 17.298], [6.074, 6.144, 23.12], [1.155, 0.896, 21.314], [3.932, 4.454, 19.032], [2.266, 9.643, 21.596], [0.758, 2.448, 15.444], [8.932, 4.395, 21.116], [5.172, 0.882, 17.253], [6.516, 9.605, 17.799], [5.076, 9.671, 19.196], [6.59, 2.576, 17.739], [3.632, 2.646, 23.085], [1.337, 9.622, 17.665], [-0.32, 0.893, 22.702], [3.685, 0.897, 21.12], [8.881, 2.646, 23.076], [2.269, 2.646, 21.605], [7.516, 6.144, 21.593], [8.879, 6.149, 23.072], [6.076, 9.639, 23.121], [-0.213, 2.615, 19.206], [0.823, 2.644, 23.128], [4.931, 0.891, 22.705], [3.683, 4.393, 21.121], [7.704, 2.323, 19.435], [9.699, 9.892, 14.607], [6.402, 4.392, 21.314], [3.983, 7.84, 19.028], [4.93, 7.891, 22.699], [-0.185, 6.175, 19.152], [4.93, 4.392, 22.706], [7.518, 2.643, 21.598], [2.586, 1.069, 17.507], [2.613, 6.126, 19.426], [1.153, 4.394, 21.315], [5.144, 6.111, 19.099], [2.96, 5.997, 15.704], [8.93, 7.893, 21.109], [6.402, 0.893, 21.311], [7.826, 6.296, 19.405], [0.107, 8.06, 17.333], [3.686, 0.874, 15.697], [-0.322, 4.394, 22.704], [9.264, 7.928, 18.947], [2.266, 6.146, 21.599], [0.822, 6.147, 23.122], [8.934, 0.898, 21.114], [4.701, 4.485, 14.287], [3.68, 7.892, 21.115], [6.075, 2.64, 23.125], [3.887, 0.952, 19.052], [7.824, 0.751, 17.349], [0.009, 0.869, 17.335], [9.183, 0.838, 19.028], [2.477, 2.647, 19.472], [-0.039, 4.292, 17.34], [2.536, 9.718, 19.404], [2.686, 7.988, 17.523], [-0.323, 7.894, 22.696], [-0.149, 9.678, 19.247], [1.149, 7.894, 21.304], [3.632, 9.642, 23.071], [7.516, 9.643, 21.591], [6.724, 6.212, 17.637], [4.099, 1.195, 13.527], [6.4, 7.893, 21.303], [0.824, 9.641, 23.121], [9.262, 4.466, 19.024], [8.882, 9.645, 23.066], [3.631, 6.147, 23.076], [7.54, 4.315, 18.024], [7.294, 4.872, 13.509], [5.168, 4.493, 17.084], [9.229, 1.218, 15.544], [5.112, 9.907, 15.086], [1.956, 6.082, 12.098], [2.406, 9.831, 15.742], [1.758, 8.332, 10.946], [5.272, 5.696, 12.085], [1.294, 6.159, 17.476], [3.793, 4.456, 15.897], [4.97, 10.181, 13.344], [6.472, 8.047, 11.548], [5.038, 2.702, 19.092], [7.797, 8.019, 17.497], [7.815, 5.672, 15.953], [4.171, 3.204, 12.447], [0.834, 4.874, 14.085], [7.331, 2.765, 15.772], [3.792, 8.022, 15.515], [2.629, 4.22, 17.48], [5.815, 5.747, 13.745], [7.947, 4.231, 14.987]]}, "run_times": ["melt and quench of 2 cells with the learned potential PET-MAD, 64 runs (166 atoms): 2,985 to 5,822 s each on 4 vCPUs (AMD EPYC, Intel Xeon).", "r²SCAN relaxation, 128 runs (166 atoms): 103 to 894 s each on 16 vCPUs (AMD EPYC, Intel Xeon).", "HSE06 single point, 4 runs (166 atoms): 470 to 863 s each on 16 vCPUs (AMD EPYC, Intel Xeon)."]}